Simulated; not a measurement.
{"formula": "CsCaYF6", "space_group": "Imma", "property": "refractive index and optical absorption", "method": {"name": "r²SCAN by independent particles, moved to HSE06's gap, without excitons, local fields, phonons or spin–orbit coupling", "program": "dft", "known_error": "In our tests on 54 crystals with direct gaps over 1.2 eV, it missed the refractive index measured below the gap by 3% on average, while Abbe numbers were about a quarter too high, and absorption near the edge was often only half the measured."}, "notes": ["The onsets rest on HSE06's gap, which is too narrow in such halides, and leave out excitons, which lower a real edge and so take back part of that error. In our tests on five, that gap lay from 1.5 eV under the measured edge of absorption to 0.3 above it.", "The remaining notes are on the crystal's structure and ground state.", "The gap of a halide in r²SCAN is typically 25 to 35% too narrow, by our tests."], "structure": {"cell": {"a": 8.067, "b": 8.26, "c": 11.786}, "sites": [["Cs", "4e", 0, 0.25, 0.5671], ["Ca", "4c", 0.25, 0.25, 0.25], ["Y", "4a", 0, 0, 0], ["F", "4e", 0, 0.25, 0.323], ["F", "4e", 0, 0.25, 0.9377], ["F", "16j", 0.1966, 0.0592, 0.1171]], "relaxed_in": "r²SCAN", "starting_structure": "a calculated one from the Alexandria database"}, "values": {"refractive_index_at_long_wavelengths": 1.4, "electronic_permittivity": 1.95, "refractive_index_at_589_nm": 1.4, "refractive_index_at_589_nm_by_polarisation": {"along a": 1.41, "along b": 1.4, "along c": 1.4}, "birefringence_at_long_wavelengths": 0.012, "birefringence_at_589_nm": 0.012, "abbe_number": 87, "onset_of_direct_absorption_at_1_per_μm_eV": 8.18, "onset_above_band_gap_eV": 0.21, "onset_of_direct_absorption_at_10_per_μm_eV": 9.57, "direct_absorption_at_589_nm_per_μm": 0, "efficiency_of_an_ideal_solar_cell_0.5_μm_thick_by_direct_absorption_percent": 0.0}, "ground_state": {"method": "r²SCAN", "program": "dft", "energy_above_hull_meV_per_atom": 92, "magnetic_order": "none"}, "notes_on_the_results": {"notes": ["Every transition is moved up by 1.19 eV, which makes the least direct gap 7.97 eV, as in HSE06. That is also its band gap.", "The transition across r²SCAN's least direct gap, at Γ, is weak: its Kane energy 2|p|²/m is 0.30 eV, as a mean over polarisations (0.90 along a, 0.00 along b and 0.00 along c). The first transition at that point whose mean Kane energy is 1 eV or more lies 0.71 eV higher.", "Some polarisation reaches 1 per μm at 8.17 eV, and at 8.27 eV all of them do, a spread of 0.10 eV. By axis, it is first reached at 8.18 eV along a, 8.27 eV along b and 8.17 eV along c.", "Up to 15 eV, the mean ε₂, smoothed by 0.1 eV, has peaks of 1.9 at 11.5 eV and 2.2 at 14.1 eV."]}, "run_times": {"this_property": ["HSE06 single point with band energies (18 atoms, 16 k-points, bands at 4 k-points): 13 s on 16 vCPUs (AMD EPYC).", "r²SCAN single point with independent-particle optics (18 atoms, 48 k-points, 178 bands, k·p interpolation between the k-points): 3.2 min on 4 vCPUs (Intel Xeon).", "r²SCAN single point with independent-particle optics (18 atoms, 48 k-points, 1 k-point for the optics, 73 empty bands): 48 s on 4 vCPUs (Intel Xeon).", "Together these used 19 vCPU-minutes."]}}